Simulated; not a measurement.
{"series": "added HX (1.0 per nm², or 1/12 for each (1×1) cell of the unreconstructed face), on 4H-SiC(0001), with one H on each top Si atom", "what_changes": "the halogen X", "about": "These values are gathered from the members' own records, and the series may have further members that aren't given here. A pair of members is compared in the methods that have both. The methods disagree on it if two put it in opposite orders, each by more than any stated margin, and it's otherwise too close to tell if one is within that margin. Signs are counted likewise. A percentage is null where the mean size is within the margin. Agreement between methods doesn't show that they're right.", "quantities": [{"quantity": "the mean energy of HX(g) → HX(surface, split or whole), in eV", "methods_and_checks": ["r²SCAN+rVV10, on the lowest structures that a search on learned potentials and DFT's relaxations found. A mean or a change counts from the starting surface. RPBE, rev-vdW-DF2 and HSE06 are single points on the r²SCAN+rVV10 structures and lattice, and of those only rev-vdW-DF2 has dispersion. The cell keeps the untreated lattice, so a modified layer can be strained. Energies have no zero-point, thermal or spin–orbit terms, and none is a barrier. Against measurements, r²SCAN+rVV10 overbound atoms on metals by a mean 12% of their bonds (28% for halogens), where RPBE erred by 5%, and its shifts of levels were off by 38%. Both missed our marks. No binding energy was checked on a semiconductor."], "members": [{"member": "F", "note": "Back bonds broken in the cell: 1. Added atoms that lie beneath a neighbour: 0. Atoms other than H, N, O, S and halogens that lie over 1.2 Å from the starting places that they best match: 1 C (up to 1.3 Å). Still whole: 0 of the 1 HF. A whole HF that only dispersion holds didn't count, and would probably be lower.", "r²SCAN+rVV10": -0.03, "RPBE": 0.29, "rev-vdW-DF2": 0.04, "HSE06": 0.24}, {"member": "Cl", "note": "Back bonds broken in the cell: 1. Added atoms that lie beneath a neighbour: 0. Atoms other than H, N, O, S and halogens that lie over 1.2 Å from the starting places that they best match: 1 C (up to 1.3 Å). Still whole: 0 of the 1 HCl. A whole HCl that only dispersion holds didn't count, and would probably be lower.", "r²SCAN+rVV10": 0.36, "RPBE": 0.77, "rev-vdW-DF2": 0.36, "HSE06": 0.65}], "agreement": {"margin": 0.03, "all methods": {"on_each_member's_sign": {"agree": 1, "disagree": 0, "too_close_to_tell": 1}, "on_each_pair's_order": {"agree": 1, "disagree": 0}}, "RPBE against r²SCAN+rVV10": {"on_each_member's_sign": {"agree": 1, "disagree": 0, "too_close_to_tell": 1}, "on_each_pair's_order": {"agree": 1, "disagree": 0}, "mean_difference": 0.365, "mean_absolute_difference_as_percent_of_the_mean_size": 187.2, "mean_absolute_difference_in_changes_between_members_as_percent_of_their_mean_size": 23.1}, "rev-vdW-DF2 against r²SCAN+rVV10": {"on_each_member's_sign": {"agree": 1, "disagree": 0, "too_close_to_tell": 1}, "on_each_pair's_order": {"agree": 1, "disagree": 0}, "mean_difference": 0.035, "mean_absolute_difference_as_percent_of_the_mean_size": 17.9, "mean_absolute_difference_in_changes_between_members_as_percent_of_their_mean_size": 17.9}, "HSE06 against r²SCAN+rVV10": {"on_each_member's_sign": {"agree": 1, "disagree": 0, "too_close_to_tell": 1}, "on_each_pair's_order": {"agree": 1, "disagree": 0}, "mean_difference": 0.28, "mean_absolute_difference_as_percent_of_the_mean_size": 143.6, "mean_absolute_difference_in_changes_between_members_as_percent_of_their_mean_size": 5.1}}}, {"quantity": "the rise of the vacuum level over the slab's inside, in eV", "methods_and_checks": ["r²SCAN+rVV10, on the lowest structures that a search on learned potentials and DFT's relaxations found. A mean or a change counts from the starting surface. RPBE, rev-vdW-DF2 and HSE06 are single points on the r²SCAN+rVV10 structures and lattice, and of those only rev-vdW-DF2 has dispersion. The cell keeps the untreated lattice, so a modified layer can be strained. Energies have no zero-point, thermal or spin–orbit terms, and none is a barrier. Against measurements, r²SCAN+rVV10 overbound atoms on metals by a mean 12% of their bonds (28% for halogens), where RPBE erred by 5%, and its shifts of levels were off by 38%. Both missed our marks. No binding energy was checked on a semiconductor. A rebuilt layer's shift of levels depends on the structure that its search ended in, which all the methods share. In 76 such layers a second search moved it by a mean 22% (0.24 eV) in r²SCAN+rVV10, and by up to 2 eV, with a change of sign. It moved 78 plain overlayers' shifts by a mean 4%, and seven of those by 0.05 to 0.5 eV."], "members": [{"member": "F", "r²SCAN+rVV10": 0.1, "RPBE": 0.09, "rev-vdW-DF2": 0.1, "HSE06": 0.12}, {"member": "Cl", "r²SCAN+rVV10": 0.08, "RPBE": 0.07, "rev-vdW-DF2": 0.07, "HSE06": 0.1}], "agreement": {"margin": 0.03, "all methods": {"on_each_member's_sign": {"agree": 2, "disagree": 0}, "on_each_pair's_order": {"agree": 0, "disagree": 0, "too_close_to_tell": 1}}, "RPBE against r²SCAN+rVV10": {"on_each_member's_sign": {"agree": 2, "disagree": 0}, "on_each_pair's_order": {"agree": 0, "disagree": 0, "too_close_to_tell": 1}, "mean_difference": -0.01, "mean_absolute_difference_as_percent_of_the_mean_size": 11.1, "mean_absolute_difference_in_changes_between_members_as_percent_of_their_mean_size": null}, "rev-vdW-DF2 against r²SCAN+rVV10": {"on_each_member's_sign": {"agree": 2, "disagree": 0}, "on_each_pair's_order": {"agree": 0, "disagree": 0, "too_close_to_tell": 1}, "mean_difference": -0.005, "mean_absolute_difference_as_percent_of_the_mean_size": 5.6, "mean_absolute_difference_in_changes_between_members_as_percent_of_their_mean_size": null}, "HSE06 against r²SCAN+rVV10": {"on_each_member's_sign": {"agree": 2, "disagree": 0}, "on_each_pair's_order": {"agree": 0, "disagree": 0, "too_close_to_tell": 1}, "mean_difference": 0.02, "mean_absolute_difference_as_percent_of_the_mean_size": 22.2, "mean_absolute_difference_in_changes_between_members_as_percent_of_their_mean_size": null}}}, {"quantity": "the energy to take off SiX(g), in eV", "methods_and_checks": ["r²SCAN+rVV10. Each value is one local removal from the lowest structure that a search found, with ligands from within 5 Å. What stays behind was only relaxed, so a value is an upper bound, and can jump by several eV between members with the atom that was within reach and how well its hole heals. All the methods share those structures, so their agreement doesn't make such a jump a trend in etching. None has been checked against a measurement. RPBE, rev-vdW-DF2 and HSE06 are single points on the r²SCAN+rVV10 structures and lattice, and of those only rev-vdW-DF2 has dispersion. The cell keeps the untreated lattice, so a modified layer can be strained. Energies have no zero-point, thermal or spin–orbit terms, and none is a barrier."], "members": [{"member": "F", "note": "Bonds cut: 3 C–Si, 1 Si–H and 1 Si–F. It had none of its 1 ligand, and took 1 from other atoms. With the rest in its lowest known form it would be 7.29 eV in r²SCAN+rVV10.", "RPBE": 6.83, "rev-vdW-DF2": 7.65, "HSE06": 7.76}, {"member": "Cl", "note": "Bonds cut: 3 C–Si, 1 Si–H and 1 Si–Cl. It had none of its 1 ligand, and took 1 from other atoms.", "RPBE": 5.77, "rev-vdW-DF2": 6.8, "HSE06": 6.63}]}]}